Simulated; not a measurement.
{"formula": "Sr2GaTiS5", "space_group": "Cmc2_1", "property": "band gap and magnetic moments under pressure", "method": {"name": "r²SCAN, from cells of slightly less and more volume with the shape and atoms relaxed, at 0 K", "program": "dft", "known_error": "In our tests of r²SCAN on nine mostly stiff crystals without moments, the gap's dE/d ln V was on average 1.0 eV from the measured one and its dE/dP 7 meV per GPa, though a soft crystal's error per GPa can be many times that, and those tests say nothing of a magnet's slopes."}, "notes": ["The remaining notes are on the crystal's structure and ground state.", "r²SCAN can choose the wrong magnetic order, or give one to a crystal that really has none."], "caution": "Some of these results are doubtful; see the notes after them.", "values": {"gap_slope_with_pressure_meV_per_GPa": -18.0, "gap_slope_with_log_volume_eV": 0.94, "least_direct_gap_slope_with_log_volume_eV": 0.93, "log_moment_slope_with_log_volume": 0.18, "hydrostatic_bulk_modulus_GPa": 52.1}, "structure": {"cell": {"a": 3.86, "b": 17.208, "c": 12.13}, "sites": [["Sr", "4a", 0, 0.1195, 0], ["Sr", "4a", 0, 0.1333, 0.3757], ["Ga", "4a", 0, 0.4387, 0.2493], ["Ti", "4a", 0, 0.2136, 0.6626], ["S", "4a", 0, 0.0539, 0.6434], ["S", "4a", 0, 0.2921, 0.0325], ["S", "4a", 0, 0.3106, 0.3075], ["S", "4a", 0, 0.3495, 0.6829], ["S", "4a", 0, 0.5013, 0.4089]], "relaxed_in": "r²SCAN", "starting_structure": "a calculated one from the Alexandria database"}, "ground_state": {"method": "r²SCAN", "program": "dft", "energy_above_hull_meV_per_atom": 42, "band_gap_eV": 0.67, "magnetic_order": "antiferromagnetic"}, "notes_on_the_results": {"notes": ["With 2% less and more volume (steps of 0.02 in ln V), and the shape and atoms relaxed, in the same magnetic order, the pressure changes by +1.09 and −0.99 GPa, which is a bulk modulus of 52.1 GPa. Each 1% of volume changes a by 0.22%, b by 0.41% and c by 0.37%.", "The r²SCAN gap changes by −18 meV when squeezed and by +19 meV when stretched, so dE/d ln V is 0.94 eV and dE/dP is −18.0 meV per GPa.", "The least direct gap changes by −18 meV when squeezed and by +19 meV when stretched, so its dE/d ln V is 0.93 eV and its dE/dP is −17.8 meV per GPa.", "The integral of the spin density's size, which is 0.13 μB per atom, changes by −0.37% when squeezed and by +0.34% when stretched, so d ln m/d ln V is 0.18.", "A slope of under 1 eV in the volume is within the method's error, so even its sign is unsure.", "The remaining notes are on the crystal's structure and ground state.", "Without a U, the gap in r²SCAN of a compound with moments on an open d shell can be several times too narrow."]}, "run_times": {"this_property": ["r²SCAN relaxation in a fixed cell, 6 runs (18 atoms, 120 k-points, spin-polarised): from 80 s (4 steps) to 2.7 min (6 steps) on 16 vCPUs (AMD EPYC), summing to 12 min.", "r²SCAN single point with band energies, 3 runs (18 atoms, 120 k-points, bands at 77 k-points, spin-polarised): 53 to 60 s each on 16 vCPUs (AMD EPYC), summing to 2.8 min.", "Together these used 3.8 vCPU-hours."]}}